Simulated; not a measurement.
{"formula": "Sc2Mn2Co15", "space_group": "R-3m", "property": "magnetic ground state among collinear orders", "method": {"name": "r²SCAN", "program": "dft", "known_error": "On metals of V to Ni other than oxides and halides in our tests, it told rightly whether a magnet has a net moment or is an antiferromagnet in 82 of 96, made strong magnets' net moments 14% too large on average, and gave moments to 13 of 22 that have no magnetic order. Its competing phases and elements may have used any of our builds. Put on one zero, their energies agreed within 0.13 meV per atom in nine of ten, but about one magnetic run in fifty ended in another state."}, "notes": ["The moments are spins alone, and a site's is that within a sphere whose radius is about 0.4 of its atom's shortest bond.", "A label such as Co1 counts that element's sites, in the structure's order.", "Moments that are too large can reverse the polarisation's sign, as they do in iron.", "r²SCAN puts the magnetic metals Cr, Fe and Co too low in energy beside many of their compounds, so one that has been made can seem unstable, most of all where that element is among its competing phases.", "In our tests r²SCAN made most magnetic metals' net moments too large, a few by over half. A weak moment can be several times too large, and even a large one may not be real."], "caution": "Some of these results are doubtful; see the notes after them.", "structure": {"cell": {"a": 8.236, "c": 12}, "sites": [["Sc", "6c", 0, 0, 0.3529], ["Mn", "6c", 0, 0, 0.1069], ["Co", "9d", 0.5, 0, 0.5], ["Co", "18f", 0.2881, 0, 0], ["Co", "18h", 0.1617, 0.8383, 0.4794]], "relaxed_in": "r²SCAN", "starting_structure": "a calculated one from the Alexandria database"}, "values": {"magnetic_order": "ferromagnetic", "kind_of_order_is_decided_in_this_method": true, "net_moment_μB_per_formula_unit": 31.28, "magnetisation_T": 1.55, "site_moments_μB": {"Sc": -0.37, "Mn": 3.47, "Co1": 1.81, "Co2": 1.89, "Co3": 1.82}, "spin_polarisation_at_fermi_level_percent": -50, "list_of_orders": [{"order": "parallel spins", "energy_meV_per_magnetic_atom": 0}, {"order": "spins opposed in none of the Co1–Co2 pairs at 2.35 Å, none of the Co1–Co3 pairs at 2.43 Å and half of the Co1–Mn pairs at 2.48 Å", "energy_meV_per_magnetic_atom": 65}, {"order": "Co opposed to Mn (spins opposed in none of the Co1–Co2 pairs at 2.35 Å, none of the Co1–Co3 pairs at 2.43 Å and all of the Co1–Mn pairs at 2.48 Å)", "energy_meV_per_magnetic_atom": 130}, {"order": "spins opposed in all of the Co1–Co2 pairs at 2.35 Å, none of the Co1–Co3 pairs at 2.43 Å and none of the Co1–Mn pairs at 2.48 Å", "energy_meV_per_magnetic_atom": 273}]}, "ground_state": {"method": "r²SCAN", "program": "dft", "energy_above_hull_meV_per_atom": 38}, "notes_on_the_results": {"notes": ["By their coarse meshes of k-points, the list's energies can be several meV off.", "The polarisation is averaged over about 0.1 eV, and is negative since it favours the minority spin.", "The opposed moments on Sc are too small to count in the order's name, and over 0.5 μB they would make it ferrimagnetic.", "This is the lowest state found from 15 collinear starts. The list's distances and energies, per Mn or Co atom, are from rougher runs with fewer k-points, on the structure relaxed from parallel spins. With the two compared states relaxed and with the full k-points, the best other state lies 56 meV per Mn or Co atom higher. The list leaves out further states, from +206 up."]}}